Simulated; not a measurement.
{"formula": "K4Mn3Cl10", "space_group": "I4/mmm", "property": "band gap", "method": {"name": "HSE06, without phonons or spin–orbit coupling", "program": "dft"}, "notes": ["Whether the gap is direct is judged in the zone of the magnetic cell, which is twice as large as the crystal's primitive cell and folds its bands.", "Excitations within a partly filled d shell can absorb light far below this gap.", "The remaining notes are on the crystal's structure and ground state.", "r²SCAN+U+rVV10 can choose the wrong magnetic order, or give one to a crystal that really has none."], "values": {"band_gap_eV": 5.44, "gap_type": "indirect", "least_direct_gap_eV": 5.59, "sizes_of_the_largest_moments_within_atomic_spheres_μB": {"Mn": 4.44}}, "structure": {"cell": {"a": 5.002, "c": 35.308}, "sites": [["K", "4e", 0, 0, 0.3], ["K", "4e", 0, 0, 0.4315], ["Mn", "2a", 0, 0, 0], ["Mn", "4e", 0, 0, 0.1436], ["Cl", "4c", 0, 0.5, 0], ["Cl", "4e", 0, 0, 0.0709], ["Cl", "4e", 0, 0, 0.2134], ["Cl", "8g", 0, 0.5, 0.1397]], "relaxed_in": "r²SCAN+U+rVV10 (U = 1.7 eV on Mn)", "starting_structure": "a calculated one from the Alexandria database"}, "ground_state": {"method": "r²SCAN+U+rVV10", "program": "dft", "energy_above_hull_meV_per_atom": 21, "band_gap_eV": 4.64, "magnetic_order": "antiferromagnetic"}, "notes_on_the_results": {"on_the_method": {"known_error": "We have no test on such salts of divalent manganese, and in our tests on ten ionic halides without moments, to which it gave 4 to 6 eV, HSE06 was 1.1 to 2.6 eV narrower than the measured band gap."}}, "run_times": {"this_property": ["HSE06 single point with band energies (34 atoms, 9 k-points, bands at 7 k-points, spin-polarised): 63 s on 32 vCPUs (AMD EPYC)."]}}